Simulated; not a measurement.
{"formula": "Mg6Rh5Au", "space_group": "Cmmm", "property": "plasma frequency and Fermi velocity", "method": {"name": "r²SCAN", "program": "The DFT code and BoltzTraP2 26.3.1", "known_error": "In our tests on 28 metals, its plasma frequencies missed the measured ones by 13% in the median and were mostly too high, most of all in the magnets Fe and FeSn, at 1.7 and 2.6 times the measured."}, "notes": ["BoltzTraP2 interpolated the bands from 3531 irreducible k-points. The sums over the Fermi surface are at 300 K, without spin–orbit coupling. The plasma frequency is Drude's, unscreened. All electrons are taken to have one mean free path λ, which isn't calculated. Correlations that make electrons heavier are left out."], "values": {"plasma_frequency_eV": 5.33, "rms_fermi_velocity_1e5_m_per_s": 6.28, "resistivity_times_mean_free_path_1e-16_ohm_m2": 11.7, "lowest_plasma_frequency_eV": 4.94, "highest_plasma_frequency_eV": 5.74, "resistivity_times_mean_free_path_along_best_axis_1e-16_ohm_m2": 10.5, "resistivity_times_mean_free_path_along_worst_axis_1e-16_ohm_m2": 13.0}, "structure": {"cell": {"a": 4.392, "b": 13.17, "c": 6.249}, "sites": [["Mg", "4k", 0, 0, 0.2403], ["Mg", "8n", 0, 0.3297, 0.2457], ["Rh", "2b", 0.5, 0, 0], ["Rh", "4i", 0, 0.1656, 0], ["Rh", "4j", 0, 0.1646, 0.5], ["Au", "2c", 0.5, 0, 0.5]], "relaxed_in": "r²SCAN", "starting_structure": "a calculated one from the Alexandria database"}, "ground_state": {"method": "r²SCAN", "program": "dft", "energy_above_hull_meV_per_atom": 0, "magnetic_order": "none"}, "notes_on_the_results": {"notes": ["The plasma frequency is 5.74 eV along a, 5.29 along b and 4.94 along c, with a root mean square of 5.33. On their own k-mesh, these sums have 0.41 states per eV and atom at the Fermi level.", "The resistivity times λ is 10.5 × 10⁻¹⁶ Ω m² along a, 12.0 along b and 13.0 along c, with a harmonic mean of 11.7."]}, "run_times": {"this_property": ["r²SCAN single point with band energies, 12 runs (12 atoms, 270 k-points): from 11 s (bands at 88 k-points) to 28 s (bands at 1,177 k-points) on 16 vCPUs (AMD EPYC), summing to 3.9 min.", "BoltzTraP2, band interpolation and Boltzmann transport, 4 runs (12 atoms, 7 bands): from 10 s (88 irreducible k-points) to 18 s (1,296 irreducible k-points) on 4 vCPUs (Intel Xeon), summing to 54 s.", "BoltzTraP2, band interpolation and Boltzmann transport (12 atoms, 7 bands, 3,531 irreducible k-points): 42 s on 32 vCPUs (Intel Xeon).", "Together these used 88 vCPU-minutes."]}}